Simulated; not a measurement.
{"formula": "BaTiV2O8", "space_group": "C2/m", "property": "refractive index and optical absorption", "method": {"name": "r²SCAN by independent particles, moved to HSE06's gap, without excitons, local fields, phonons or spin–orbit coupling", "program": "dft", "known_error": "In our tests on 54 crystals with direct gaps over 1.2 eV, it missed the refractive index measured below the gap by 3% on average, while Abbe numbers were about a quarter too high, and absorption near the edge was often only half the measured."}, "notes": ["The onsets share the error of HSE06's gap. In our tests on 25 oxides of early transition metals to which it gave 2 to 4 eV, HSE06 missed the measured gap, mostly an edge of absorption, by 0.4 eV on average, and was usually too wide.", "The remaining notes are on the crystal's structure and ground state.", "In our tests on thirteen oxides of pentavalent V, the gap in r²SCAN was from 13% narrower than the measured one to 30% wider, and more often wider."], "structure": {"cell": {"a": 8.729, "b": 5.576, "c": 7.579, "beta": 93.56}, "sites": [["Ba", "2a", 0, 0, 0], ["Ti", "2c", 0, 0, 0.5], ["V", "4i", 0.369, 0, 0.7093], ["O", "4i", 0.2172, 0, 0.5583], ["O", "4i", 0.3131, 0, 0.9141], ["O", "8j", 0.0224, 0.2419, 0.3158]], "relaxed_in": "r²SCAN", "starting_structure": "a guess, made by putting other elements into another crystal's structure, and relaxing or resizing it with learned potentials"}, "values": {"refractive_index_at_long_wavelengths": 2.04, "electronic_permittivity": 4.16, "refractive_index_at_589_nm": 2.11, "refractive_index_at_589_nm_by_polarisation": {"at 16° from a": 2.09, "along b": 2.11, "at 20° from c": 2.13}, "birefringence_at_long_wavelengths": 0.04, "birefringence_at_589_nm": 0.038, "abbe_number": 19, "onset_of_direct_absorption_at_1_per_μm_eV": 4.05, "onset_above_band_gap_eV": 0.19, "onset_of_direct_absorption_at_10_per_μm_eV": 4.52, "direct_absorption_at_589_nm_per_μm": 0, "efficiency_of_an_ideal_solar_cell_0.5_μm_thick_by_direct_absorption_percent": 0.0}, "ground_state": {"method": "r²SCAN", "program": "dft", "energy_above_hull_meV_per_atom": 0, "magnetic_order": "none"}, "notes_on_the_results": {"notes": ["Every transition is moved up by 1.09 eV, which makes the least direct gap 3.93 eV, as in HSE06. The band gap in HSE06 is 3.86 eV, and without phonons nothing is absorbed between the two.", "The transition across r²SCAN's least direct gap, at Γ, is forbidden or nearly so: its Kane energy 2|p|²/m is under 0.01 eV. The first transition at that point whose mean Kane energy is 1 eV or more lies 2.86 eV higher.", "Some polarisation reaches 1 per μm at 4.02 eV, and at 4.45 eV all of them do, a spread of 0.43 eV. The first polarisation lies along b and the last at 34° from c, 90° apart.", "Up to 11 eV, the mean ε₂, smoothed by 0.1 eV, has peaks of 5.8 at 5.8 eV, 4.6 at 6.8 eV and 5.0 at 9.3 eV."]}, "run_times": {"this_property": ["HSE06 single point with band energies (12 atoms, 48 k-points, bands at 7 k-points): 23 s on 16 vCPUs (AMD EPYC).", "r²SCAN single point with independent-particle optics, 2 runs (12 atoms, 96 k-points): 18 s (1 k-point for the optics, 41 empty bands) and 2.9 min (59 empty bands, k·p interpolation between the k-points) on 4 vCPUs (AMD EPYC).", "Together these used 19 vCPU-minutes."]}}